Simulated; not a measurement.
{"formula": "GeSb4Te7", "space_group": "P-3m1", "property": "barrier to an ion's migration", "of": {"ion": "Ge", "charge": 2, "mechanism": "vacancy", "path": "the easiest"}, "method": {"name": "r²SCAN+rVV10 in a supercell, on paths from nudged elastic bands in the learned potential PET-MAD", "program": "The DFT code, with UPET 0.3.1 and ASE 3.30 for the paths", "known_error": "For doubly charged ions in crystals without moments we have compared only four barriers with measurements, which plain r²SCAN missed by 0.1 to 0.3 eV, three of them too low."}, "notes": ["The barrier is the least energy, above the lowest form of one isolated vacancy, at which the hops that were found join into an endless path. The energy to make the vacancy, its binding to other defects, and zero-point motion are left out.", "The potential's own values and the size corrections come from structures that the learned potential PET-MAD relaxed and DFT didn't. The potential was trained on r²SCAN, and has no notion of charge.", "Each energy has its own size correction, for the strain between the defect and its periodic copies, which the potential finds in a cell of 324 atoms. By a sum over point charges, the charge's interaction with its copies makes the barrier too high by about 0.6 eV divided by the static permittivity, which wasn't calculated.", "The search follows a limited number of forms and hops, and can miss a lower path.", "Fixed settings of the search for hops, unless a run says otherwise: BFGS relaxes the defect's forms to 0.015 eV/Å or for 150 steps, whichever comes first. A band starts with 5 to 9 images between its ends, and has springs of 1 eV/Å² and the improved tangent. FIRE moves it to 0.3 eV/Å or for 25 steps, and then, with its top image climbing and looser limits for the others, to 0.04 eV/Å or for 80 steps. A band that passes a resting place is split there. A top image that hasn't settled is then moved on its own, by BFGS. A hop is given up if its ends relax to other places, if over 0.12 eV/Å is left on its top image, or if an atom jumps over 2.2 Å between images. In a larger cell BFGS relaxes each form and saddle to 0.01 eV/Å or for 110 steps, with a saddle kept from moving along its band. Any band still running 120 minutes into the search is stopped, and so is any relaxation at 180 minutes.", "Fixed settings of DFT's correction of a hop: it takes up to 10 quasi-Newton steps, which start from the potential's force constants and move no atom over 0.2 Å. They end once the next is predicted to change the energy by under 0.02 eV, or 0.06 after the last that is allowed, and that change is added. A saddle whose first forces reach 0.15 eV/Å (rms) is also tested by a step off it, if any step is left.", "The values leave out spin–orbit coupling.", "The remaining notes are on the crystal's structure and ground state.", "Without spin–orbit coupling, a narrow gap in r²SCAN+rVV10 of a compound of Sb, Te, Hg or Tl can be too wide as well as too narrow.", "With spin–orbit coupling a gap in r²SCAN+rVV10 is usually too narrow, so it needn't be nearer the real one than the gap without."], "caution": "Some of these results are doubtful; see the notes after them.", "values": {"barrier_eV": 1.63, "path_crosses_the_crystal": "in the ab plane", "hops_calculated_in_DFT": [{"between": "two Ge sites", "length_Å": 4.27, "direction": "along a", "saddle_above_the_lowest_form_eV": 1.63}], "neighbours_of_the_moving_ion": {"at_the_limiting_saddle": "4 Te at 2.71 to 3.09 Å and 1 Sb at 3.47 Å", "nearest_other_atom_there": "Ge at 3.36 Å", "nearest_Te_there_had_they_not_moved": "2.31 to 3.48 Å", "nearest_Te_when_it_is_on_its_lattice_site": "6 at 2.98 Å"}, "size_correction_in_the_barrier_eV": 0.1, "by_the_learned_potential_alone": {"barrier_eV": 1.59, "energies_along_the_limiting_hop_without_size_correction_eV": [0.0, 0.17, 0.84, 1.5, 1.3, 1.22, 1.31, 1.48, 0.83, 0.17, 0.0], "limiting_hop_bows_by_Å": 1.1}}, "structure": {"cell": {"a": 4.27, "c": 24.055}, "sites": [["Ge", "1a", 0, 0, 0], ["Sb", "2d", "1/3", "2/3", 0.1528], ["Sb", "2d", "1/3", "2/3", 0.4176], ["Te", "1b", 0, 0, 0.5], ["Te", "2c", 0, 0, 0.2234], ["Te", "2d", "1/3", "2/3", 0.6533], ["Te", "2d", "1/3", "2/3", 0.9304]], "relaxed_in": "r²SCAN+rVV10", "starting_structure": "a calculated one from the Materials Project"}, "ground_state": {"method": "r²SCAN+rVV10", "program": "dft", "energy_above_hull_meV_per_atom": 2, "magnetic_order": "none"}, "notes_on_the_results": {"notes": ["The supercell has 108 atoms and repeats every 12.8 Å, with the crystal's lattice held. The vacancy is made by removing Ge²⁺, against a uniform background charge, so no polaron goes with it.", "In the potential, and before any correction for the cell's size, the limiting hop has a resting place on the way, 0.28 eV below the saddle.", "On the potential's vacancy and saddle, r²SCAN+rVV10 found forces of 0.07 eV/Å (rms). Relaxing them in r²SCAN+rVV10 moved atoms by up to 0.12 Å. That took 1 step for the vacancy and 2 steps for the saddle.", "No barrier is given for all three directions, since Ge's sites don't join up in all three directions by hops of up to 6.3 Å, the longest that the search follows.", "To the potential this lattice is squeezed, with a mean pressure of 1.0 GPa, which can shift its own values.", "In the supercell the potential has 1.50 eV for the saddle that limits its own easiest path, and on the same structures, with no atom moved, a second potential, PET-OMat, has 1.35 eV."]}, "run_times": {"this_property": ["The learned potential PET-MAD, relaxations and nudged elastic bands for a vacancy's hops (107 atoms, at least 1 path, minima and saddles relaxed again with 323 atoms): 15 min on 16 vCPUs (AMD EPYC).", "The learned potential PET-MAD, finite-difference Hessian to precondition DFT's steps, 2 runs (107 atoms): 2.2 min each on 4 vCPUs (AMD EPYC).", "r²SCAN+rVV10 single point, 5 runs (107 atoms, 4 k-points, charged cell): 50 to 74 s each on 16 vCPUs, summing to 5.3 min.", "Together these used 5.6 vCPU-hours."]}}